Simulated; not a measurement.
{"formula": "ZrSiO4", "space_group": "I4_1/amd", "property": "point defect", "of": {"defect": "interstitial Zr"}, "method": {"name": "HSE06 supercell at one k-point, with the atoms relaxed from where r²SCAN left them after a search in PBEsol, and corrected for its size, with r²SCAN's changes of energy in a larger supercell of 252 atoms", "program": "VASP 6.6.1, with our DFT code for the band gap and the permittivities, and pydefect 0.10.1 for the correction", "known_error": "This sort of defect wasn't checked systematically, but donors' levels deeper than 0.1 eV were 0.3 eV from measured ones on average, and anion vacancies' 0.5 eV; those tests had no larger supercell and no relaxation in the hybrid."}, "notes": ["Charges from +4 to −2 were calculated, in a supercell of 96 atoms whose images lie 11.1 Å apart. There, at one mean-value k-point, away from Γ, VASP relaxed 30 defect structures with PBEsol, and then, with r²SCAN, the best at each charge that the defect held. A relaxation stops, often at its first step in the second functional, once it is predicted to gain under 4 meV more in the first or 8 meV in the second, and that gain is counted. One that runs out of steps may have up to 50 meV left. The size correction (after Kumagai and Oba) uses a static permittivity of 11.9 to 12.6 by axis.", "Where Zr has a partly filled d or f shell, its levels are less sure, since its starting structures and spins are r²SCAN's, and a hybrid too can misplace such a shell.", "Each charge's spin was chosen in PBEsol, at a k-point that splits degenerate levels, so a higher one may be the true one. Only its likeliest places were calculated, so a lower one may have been missed. Only the nearest neighbours are listed, so longer bonds may be left out.", "The remaining notes are on the crystal's structure and ground state.", "The gap in r²SCAN is typically 20 to 30% too narrow, by our tests."], "caution": "Some of these results are doubtful; see the notes after them.", "structure": {"origin_choice": 2, "cell": {"a": 6.624, "c": 5.989}, "sites": [["Zr", "4a", 0, 0.75, 0.125], ["Si", "4b", 0, 0.25, 0.375], ["O", "16h", 0, 0.066, 0.1959]], "relaxed_in": "r²SCAN", "starting_structure": "a measured one from the Crystallography Open Database"}, "values": {"host_band_gap_eV": 6.45, "stable_charges": [4, 3, 2, 1, 0, -1], "transition_levels": [{"charges": "+4/+3", "above_valence_band_eV": 3.01, "below_conduction_band_eV": 3.43}, {"charges": "+3/+2", "above_valence_band_eV": 3.73, "below_conduction_band_eV": 2.72}, {"charges": "+2/+1", "above_valence_band_eV": 4.75, "below_conduction_band_eV": 1.69}, {"charges": "+1/0", "above_valence_band_eV": 5.26, "below_conduction_band_eV": 1.18}, {"charges": "0/-1", "above_valence_band_eV": 5.94, "below_conduction_band_eV": 0.51}], "capture_of_a_carrier": {"charge_before": 4, "captures": "electron", "zero_phonon_line_eV": 3.43, "relaxation_energy_eV": 1.55, "mean_phonon_energy_meV": 54, "huang_rhys_factor": null, "classical_barrier_to_nonradiative_capture_eV": 0.57, "emission_peak_if_radiative_eV": 1.88, "emission_width_at_300_K_eV": 0.77}}, "ground_state": {"method": "r²SCAN", "program": "our DFT code", "energy_above_hull_meV_per_atom": 0, "magnetic_order": "none"}, "notes_on_the_results": {"notes": ["VASP then relaxed the perfect cell and seven of the defect's structures in HSE06, on the same lattice. The perfect cell's atoms moved by up to 0.01 Å, which gained 0.01 eV, and the defect's structures were given the same moves beforehand. The valence-band top is the perfect cell's highest level, moved by r²SCAN's step from its k-point to the true top, and the gap of 6.4 eV is HSE06's by our DFT code.", "With r²SCAN, VASP also relaxed the states that are stable or nearly so in a larger supercell, of 252 atoms whose images lie 14.5 Å apart, and corrected them likewise. That changed their energies by −0.10 eV at +4, −0.08 eV at +3, −0.03 eV at +2, −0.04 eV at +1, +0.02 eV at 0, −0.02 eV at −1 and +0.03 eV at −2. HSE06 wasn't run in that cell, and its energies at those charges are given the same changes.", "As the Fermi level rises through the gap, the defect's charge goes from +4 to +3, then +2, then +1, then 0, then −1. (+4/+3) lies 3.01 eV above the valence-band top and 3.43 eV below the conduction-band bottom. (+3/+2) lies 3.73 eV above the valence-band top and 2.72 eV below the conduction-band bottom. (+2/+1) lies 4.75 eV above the valence-band top and 1.69 eV below the conduction-band bottom. (+1/0) lies 5.26 eV above the valence-band top and 1.18 eV below the conduction-band bottom. (0/−1) lies 5.94 eV above the valence-band top and 0.51 eV below the conduction-band bottom.", "Counting from the valence-band top, the study from r²SCAN's energies, in the same gap, has (+4/+3) at 2.77 eV; (+3/+2) at 3.67 eV; (+2/+1) at 4.65 eV; (+1/0) at 5.20 eV; (0/−1) at 5.82 eV; (−1/−2) at 6.42 eV.", "At a charge of +4, it has 6 O at 1.88 to 2.28 Å, and one Si atom has moved 1.1 Å away from it. At a charge of +3, with one unpaired electron and 83% of the atoms' spin on two Zr, it has 6 O at 2.03 to 2.30 Å. At a charge of +2, it has 7 O at 2.10 to 2.50 Å. At a charge of +1, with one unpaired electron and 85% of the atoms' spin on three Zr, it has 6 O at 2.14 to 2.33 Å. At a charge of 0, it has 6 O at 2.23 Å and 2 Si at 2.60 Å.", "The defect's own relaxation in HSE06 gained 0.21 eV at +4, 0.02 eV at +3, 0.02 eV at +2, 0.02 eV at +1, 0.02 eV at 0, 0.03 eV at −1 and 0.03 eV at −2.", "At a charge of +4 the defect can capture an electron from the conduction-band bottom, which frees 3.43 eV. The atoms then move, by 10.9 amu^½ Å in mass-weighted distance, and give 1.55 eV to phonons, so the emission peaks at 1.88 eV. Of that relaxation, 0.18 eV is the correction for the cell's size, mostly for the ions' polarisation beyond it. The motion and its forces are only those within the cell. By the forces that set off that motion, the phonons' mean energy is 54 meV, and so the Huang–Rhys factor is 29. That makes the band 0.69 eV wide at half its height in the cold, and 0.77 eV at 300 K. The two states' parabolas cross 0.57 eV up, which is the classical barrier to capture without light. Any error in HSE06's gap passes into these energies. Stiff modes rule the phonons' mean energy, and far softer ones the atoms' motion, so that Huang–Rhys factor can't be trusted. In our one test, HSE06 put the emission of C in GaN 0.6 eV too low.", "In the study in r²SCAN, the last electron at a charge of −1 is bound hardly more deeply, if at all, than one that traps itself in the perfect crystal, which gains 0.57 eV with its self-interaction avoided. So it may belong or pass to the host, and that charge may not be stable. HSE06 often makes so wide a gap too narrow, by a few tenths of an eV or, in the widest, by over 2 eV, so levels may lie further from one edge or both than is given, and one just inside the true gap may be missed."]}, "run_times": {"this_property": ["Our DFT code, r²SCAN single point (12 atoms, 4×4×4 k-mesh): 5 s on 4 vCPUs (AMD EPYC).", "Our DFT code, HSE06 single point with band energies (12 atoms, 45 k-points, bands at 5 k-points): 21 s on 16 vCPUs (AMD EPYC).", "Our DFT code, r²SCAN single point with band energies (12 atoms, 192 k-points, bands at 4 k-points): 8 s on 4 vCPUs (AMD EPYC).", "Our DFT code, r²SCAN DFPT Γ-point phonons, permittivity and Born charges with their ground state (12 atoms, 4×4×4 k-mesh, further k-points of its own for the field's response): 8 s on 16 vCPUs (AMD EPYC).", "pydefect, finite-size charge corrections, 45 runs: 2 to 3 s each on 4 vCPUs, summing to 97 s.", "Its runs, timed or not, include those on the perfect crystal, and the semilocal search for the defect's structures."]}}